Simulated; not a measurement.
{"conductor": "Co (hcp)", "space_group": "P6_3/mmc (194)", "shape": "a free-standing wire along [10-10]", "atoms_in_the_bare_cut's_repeat": "Co46", "nominal_diameter_nm_at_PBEsol's_lattice": 1.19, "series": ["The wires of Co (hcp) along [10-10]", "Conductors' bare wires of about 1.25 nm in diameter"], "about": "The ballistic conductance counts the channels that are open along the current, with the atoms at rest. It's the most that this perfect periodic structure could pass, with ideal contacts, and isn't a resistivity: a real line conducts far less once it's longer than a mean free path, and roughness can scatter its surface's states most.", "method": "Plane-wave PAW DFT in VASP, in PBEsol, r²SCAN and RPBE, at 450 eV, with the datasets Co, about 11 Å of vacuum and no dipole correction. The structure is PBEsol's, and in r²SCAN and RPBE it's scaled evenly to that method's own bulk volume, without being relaxed again. The self-consistent run, which gives the work function, has a Gaussian smearing of 0.06 eV, and k-points that span 60 Å or more. In its fixed potential we took the bands and their slopes at 45 k-points in PBEsol, on a mesh that is 3 times as fine near the Fermi level. Our own script then continued each level linearly across its cell of that mesh, found the chemical potential at 300 K, and averaged the number of open channels over the electrons' energies. The bulk's values are calculated likewise, along the same direction. The nominal diameter and cross-section are those of a cylinder that holds the conductor's atoms at the bulk's mean volume for an atom. The excess energy is at 0 K, over as much of the bulk crystal as its atoms make. 1 fΩ m² is 10⁻¹⁵ Ω m², and one quantum is 77.5 µS.", "structure_found_by": "Of the round cuts of about this diameter through the crystal, we took the one that breaks the fewest bonds for its girth, by a count of bonds and not by DFT. It keeps PBEsol's bulk lattice along its axis, in the shortest repeat. PBEsol relaxed all its atoms, both as cut and from a shaken start with no symmetry. The shaken one ended no lower, to within 12 meV, so PBEsol then relaxed the other. Longer repeats and other packings weren't searched, so it needn't be the lowest form, and a real wire might reconstruct or break up. PBEsol's relaxation has 0.1 eV of smearing, and k-points that span 40 Å or more. With those it also tried a start with parallel moments and one with mixed signs. As in the bulk, it was relaxed with moments, and the lowest state was kept. The other methods start from its moments. Each method's final run also started from larger moments, whose state is taken, with no further relaxation, if it's over 3 meV lower. Another magnetic order may be lower still.", "tests": "Our sums gave free electrons' exact conductance within 1% in one, two and three dimensions, but they can miscount at a node or a small gap, usually upwards, unless the mesh there is very fine. Several metals' bulk conductances are within about 1% of those that a second code, our DFT code, gave by another method, and CoSi's and CuAl2's within 3%. A finer mesh moved most tested bulks' by at most about 1%. In six wires, of Cu, Ru, Mo, NiAl, CoSi and NbAs, a cutoff of 600 eV, 5 Å more vacuum or denser k-points in the self-consistent run moved r²SCAN's conductance by at most 1.3%, its excess energy by 0.2% and its work function by 0.09 eV (2%). Two other settings matter more. ", "lab_check": "The conductance hasn't been checked against measurements. The work functions missed our check, on 24 clean faces of ten elements, in films of 1.5 nm or more, against Derry, Kern and Worth's recommended values (as arXiv:1902.07811 quotes them). On average r²SCAN's were 0.28 eV (5.9%) off, PBEsol's 0.20 eV (4.2%) and RPBE's 0.41 eV (8.7%), mostly too low, where our mark was 5%. Their changes between faces were 38 to 43% off, against a mark of 35%, though about 89% had the right sign.", "doubts": ["Some of these results are doubtful; see the notes after them."], "results": {"PBEsol": {"ballistic_conductance_along": {"[10-10]": {"in_quanta_of_2e2_over_h": 11.1, "per_area_of_the_cross_section_per_fOhm_m2": 0.772, "the_bulk's_per_fOhm_m2": 1.09, "over_the_bulk's": 0.71, "quanta_with_the_chemical_potential_shifted_by_eV": {"-0.2": 12.4, "-0.1": 12.4, "+0.1": 12.6, "+0.2": 11.4}, "percent_in_the_up_spin": 53, "conductivity_over_the_bulk's_if_all_states_had_one_lifetime": 0.628}}, "density_of_states_at_the_chemical_potential_per_eV_and_atom_of_the_conductor": 0.84, "the_bulk's_density_of_states": 0.832, "work_function_eV": 4.52, "excess_energy_eV_per_atom": 0.657, "excess_energy_per_nominal_surface_J_m2": 3.04, "moments_in_the_atoms'_spheres_muB": {"least": 1.52, "most": 1.88, "sum": 76.76}}, "r²SCAN": {"lengths_scaled_by": 1.0093, "ballistic_conductance_along": {"[10-10]": {"in_quanta_of_2e2_over_h": 11.6, "per_area_of_the_cross_section_per_fOhm_m2": 0.786, "the_bulk's_per_fOhm_m2": 1.03, "over_the_bulk's": 0.764, "quanta_with_the_chemical_potential_shifted_by_eV": {"-0.2": 12.8, "-0.1": 12.6, "+0.1": 12.0, "+0.2": 12.2}, "percent_in_the_up_spin": 53, "conductivity_over_the_bulk's_if_all_states_had_one_lifetime": 0.719}}, "density_of_states_at_the_chemical_potential_per_eV_and_atom_of_the_conductor": 0.774, "the_bulk's_density_of_states": 0.786, "work_function_eV": 4.4, "excess_energy_eV_per_atom": 0.584, "excess_energy_per_nominal_surface_J_m2": 2.65, "moments_in_the_atoms'_spheres_muB": {"least": 1.75, "most": 2.08, "sum": 86.48}}, "RPBE": {"lengths_scaled_by": 1.0247, "ballistic_conductance_along": {"[10-10]": {"in_quanta_of_2e2_over_h": 12.3, "per_area_of_the_cross_section_per_fOhm_m2": 0.814, "the_bulk's_per_fOhm_m2": 1.04, "over_the_bulk's": 0.786, "quanta_with_the_chemical_potential_shifted_by_eV": {"-0.2": 10.8, "-0.1": 13.1, "+0.1": 12.0, "+0.2": 11.3}, "percent_in_the_up_spin": 57, "conductivity_over_the_bulk's_if_all_states_had_one_lifetime": 0.72}}, "density_of_states_at_the_chemical_potential_per_eV_and_atom_of_the_conductor": 0.97, "the_bulk's_density_of_states": 0.903, "work_function_eV": 4.23, "excess_energy_eV_per_atom": 0.515, "excess_energy_per_nominal_surface_J_m2": 2.27, "moments_in_the_atoms'_spheres_muB": {"least": 1.6, "most": 1.94, "sum": 80.44}}}, "agreement_on_the_conductance_per_area": {"[10-10]": {"range_across_methods_as_percent_of_their_mean": 5, "it_is": "below the bulk's in every method"}}, "inside_the_wire": {"about": "In PBEsol. The shares of the conductance along [10-10] weigh each state by its projections on the atoms' spheres, which favour d orbitals.", "a_bond_joins_atoms_of_the_ideal_cut_within_A": 2.92, "percent_of_the_bulk's_bonds_lost": 20, "mean_change_in_a_bond's_length_percent": -1.2, "widest_distance_across_between_nuclei_A": 11.4, "percent_of_atoms_that_lost_a_bond": 61, "percent_of_the_conductance_on_those": 62}, "structure_in_PBEsol": {"repeat_A": [[4.2504, 0.0, 0.0]], "currents'_directions": {"[10-10]": [1.0, 0.0, 0.0]}, "atoms_A": [["Co", 0.709, 5.062, 9.829], ["Co", 2.834, 6.288, 9.829], ["Co", 2.838, 3.848, 9.829], ["Co", 0.713, 7.502, 9.829], ["Co", 3.551, 5.086, 11.815], ["Co", 3.551, 5.086, 7.844], ["Co", 1.426, 6.264, 11.814], ["Co", 1.426, 6.264, 7.844], ["Co", 1.417, 3.842, 11.806], ["Co", 1.417, 3.842, 7.853], ["Co", 3.543, 7.508, 11.806], ["Co", 3.543, 7.508, 7.853], ["Co", 0.726, 2.608, 9.829], ["Co", 2.851, 8.742, 9.829], ["Co", 3.536, 2.654, 11.795], ["Co", 3.536, 2.654, 7.864], ["Co", 1.41, 8.696, 11.795], ["Co", 1.41, 8.696, 7.864], ["Co", 0.711, 5.048, 13.743], ["Co", 2.836, 6.302, 13.743], ["Co", 0.711, 5.048, 5.916], ["Co", 2.836, 6.302, 5.916], ["Co", 2.828, 1.35, 9.829], ["Co", 0.703, 10.0, 9.829], ["Co", 2.839, 3.871, 13.727], ["Co", 0.714, 7.479, 13.727], ["Co", 2.839, 3.871, 5.932], ["Co", 0.714, 7.479, 5.932], ["Co", 1.379, 1.369, 11.819], ["Co", 1.379, 1.369, 7.839], ["Co", 3.504, 9.981, 11.819], ["Co", 3.504, 9.981, 7.84], ["Co", 0.722, 2.617, 13.705], ["Co", 2.847, 8.733, 13.705], ["Co", 0.722, 2.617, 5.954], ["Co", 2.847, 8.733, 5.954], ["Co", 0.706, 0.243, 9.829], ["Co", 2.831, 11.107, 9.829], ["Co", 2.843, 1.522, 13.682], ["Co", 0.718, 9.828, 13.682], ["Co", 2.843, 1.522, 5.977], ["Co", 0.718, 9.828, 5.977], ["Co", 3.538, 0.301, 11.755], ["Co", 3.538, 0.301, 7.903], ["Co", 1.413, 11.049, 11.756], ["Co", 1.413, 11.049, 7.903]], "their_moments_muB": [1.55, 1.55, 1.52, 1.52, 1.58, 1.58, 1.58, 1.58, 1.61, 1.61, 1.61, 1.61, 1.6, 1.6, 1.58, 1.58, 1.58, 1.58, 1.66, 1.66, 1.66, 1.66, 1.59, 1.59, 1.67, 1.67, 1.67, 1.67, 1.66, 1.66, 1.66, 1.66, 1.69, 1.69, 1.69, 1.69, 1.81, 1.81, 1.83, 1.83, 1.83, 1.83, 1.88, 1.88, 1.88, 1.88]}, "notes_on_the_results": {"doubts": ["A start with moments didn't settle or gave no result, so a lower magnetic state may be missed."]}, "run_times": ["PBEsol relaxation of a bulk crystal, in VASP, 2 runs (2 atoms): 19 to 57 s each on 16 vCPUs (AMD EPYC).", "PBEsol bands of a bulk crystal, in VASP (2 atoms): 169 s on 16 vCPUs (AMD EPYC).", "r²SCAN relaxation of a bulk crystal, in VASP, 2 runs (2 atoms): 47 to 175 s each on 16 vCPUs (AMD EPYC).", "r²SCAN bands of a bulk crystal, in VASP (2 atoms): 511 s on 16 vCPUs (AMD EPYC).", "RPBE relaxation of a bulk crystal, in VASP, 2 runs (2 atoms): 31 to 58 s each on 16 vCPUs (AMD EPYC).", "RPBE bands of a bulk crystal, in VASP (2 atoms): 154 s on 16 vCPUs (AMD EPYC).", "PBEsol relaxation of a wire, in VASP, 3 runs (46 atoms): 1,757 to 8,145 s each on 32 vCPUs (AMD EPYC, Intel Xeon).", "PBEsol single point of a wire, in VASP, 2 runs (46 atoms): 1,728 to 3,667 s each on 32 vCPUs (AMD EPYC).", "single point or bands in VASP, with no result, 2 runs: 29,139 to 31,084 s each on 32 vCPUs (AMD EPYC, Intel Xeon).", "PBEsol bands of a wire, in VASP (46 atoms): 8,423 s on 32 vCPUs (AMD EPYC).", "PBEsol single point of a bulk crystal, in VASP (2 atoms): 155 s on 16 vCPUs (Intel Xeon).", "r²SCAN bands of a wire, in VASP (46 atoms): 10,414 s on 32 vCPUs (AMD EPYC).", "r²SCAN single point of a wire, in VASP (46 atoms): 4,457 s on 32 vCPUs (AMD EPYC).", "r²SCAN single point of a bulk crystal, in VASP (2 atoms): 481 s on 16 vCPUs (AMD EPYC).", "RPBE bands of a wire, in VASP (46 atoms): 7,382 s on 32 vCPUs (AMD EPYC).", "RPBE single point of a wire, in VASP (46 atoms): 2,839 s on 32 vCPUs (AMD EPYC).", "RPBE single point of a bulk crystal, in VASP (2 atoms): 329 s on 16 vCPUs (AMD EPYC)."]}